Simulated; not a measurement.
{"formula": "Ta3B4", "space_group": "Immm", "property": "surface energy and work function", "of": {"face": "(0 1 1)", "terminations": ["B, with B at 0.22 Å and B at 0.63 Å beneath it as cut", "Ta, with Ta at 0.59 Å and Ta at 1.18 Å beneath it as cut"]}, "method": {"name": "r²SCAN on a slab", "program": "dft", "known_error": "In our r²SCAN tests, work functions were 0.2 eV too low on average and up to 0.7 (37 faces of 16 crystals), and five elements' mean surface energies within 21% of measurement; compounds' are untested."}, "notes": ["The surface stress is rough: in our test on one face of a metal, it went from 0.8 to 1.9 N/m with the mesh and the thickness.", "The cut breaks 57.7 Ta–B (2.36 to 2.54 Å) and 22.2 Ta–Ta (2.91 to 3.29 Å) bonds per nm², for the two new faces together.", "The slab's two sides differ, so its energy and stress are their means, and any pair of numbers is in the order of the terminations.", "The slab is bare and stoichiometric. A learned potential (PET-OMat) chose its cut and starting positions, from which r²SCAN relaxed it, with its middle held. A reconstruction may have been missed, and no other thickness was tried.", "The values leave out spin–orbit coupling."], "values": {"mean_surface_energy_J_per_m2": 3.7, "work_function_eV": [5.53, 4.33], "mean_tensile_surface_stress_averaged_over_directions_N_per_m": 3.0, "outer_atoms_move_out_from_slab_middle_A": [{"B": -0.23}, {"Ta": -0.08}]}, "structure": {"cell": {"a": 3.134, "b": 3.288, "c": 13.997}, "sites": [["Ta", "2a", 0, 0, 0], ["Ta", "4j", 0.5, 0, 0.1851], ["B", "4i", 0, 0, 0.4359], ["B", "4j", 0.5, 0, 0.3663]], "relaxed_in": "r²SCAN", "starting_structure": "a measured one from the Crystallography Open Database", "slab": {"atoms": 28, "thickness_A": 12.8, "surface_cell": {"a": 3.13, "b": 7.36, "gamma": 77.7}}}, "ground_state": {"method": "r²SCAN", "program": "dft", "energy_above_hull_meV_per_atom": 0, "magnetic_order": "none"}, "notes_on_the_results": {"notes": ["Another cut of this face gives 3.82 J/m², as the mean of its two sides."]}, "run_times": {"this_property": ["The learned potential PET-OMat, first guess at the structure, which DFT may not use (7 atoms): 16 s on 4 vCPUs (Intel Xeon).", "The learned potential PET-OMat, screening and relaxations of candidate slabs, 3 runs (at most 112 atoms): from 20 s (1 face) to 2.7 min (14 faces) on 16 vCPUs (AMD EPYC), summing to 3.5 min.", "r²SCAN relaxation in a fixed cell, 4 runs (cell with vacuum): from 25 s (14 atoms, 132 k-points, 4 steps) to 13 min (56 atoms, 36 k-points, 7 steps) on 16 vCPUs, summing to 19 min.", "r²SCAN single point, 8 runs: from 10 s (14 atoms, 306 k-points, cell with vacuum) to 2.6 min (56 atoms, 72 k-points, cell with vacuum) on 16 vCPUs, summing to 6.1 min.", "Together these used 7.7 vCPU-hours.", "These runs were for 4 cuts of its faces together."]}}